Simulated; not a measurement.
{"formula": "Na2In2Te3S", "space_group": "C2", "property": "effective masses", "method": {"name": "r²SCAN+rVV10 without spin–orbit coupling or phonons, as the bare bands' conductivity masses, averaged over each edge's carriers at 300 K", "program": "The DFT code and BoltzTraP2 26.3.1", "known_error": "In our tests against HSE06 with spin–orbit coupling, r²SCAN's mean masses were 8% off for the electrons of 12 semiconductors and 13% off for the holes of nine, which were mostly too light."}, "notes": ["A carrier's mass is the harmonic mean over directions.", "The distance to the next band is the least at one k-point, among the states within 0.1 eV of the edge.", "Spin–orbit coupling on its heavy atoms can change the masses markedly.", "The remaining notes are on the crystal's structure and ground state.", "The gap in r²SCAN+rVV10 is typically 20 to 30% too narrow, by our tests.", "With spin–orbit coupling a gap in r²SCAN+rVV10 is usually too narrow, so it needn't be nearer the real one than the gap without."], "structure": {"cell": {"a": 12.537, "b": 7.181, "c": 7.009, "beta": 121.15}, "sites": [["Na", "4c", 0.0986, 0, 0.8288], ["In", "4c", 0.1209, 0.4598, 0.3833], ["Te", "2a", 0, 0.6796, 0], ["Te", "4c", 0.2485, 0.714, 0.7278], ["S", "2b", 0, 0.2664, 0.5]], "relaxed_in": "r²SCAN+rVV10", "starting_structure": "a calculated one from the Open Quantum Materials Database"}, "values": {"electron_mass_mₑ": 0.25, "electron_masses_by_direction_mₑ": {"at 3° from [10−1]": 0.22, "across that direction": 0.27}, "electron_density_of_states_mass_mₑ": 0.24, "effective_density_of_conduction_states_at_300_K_per_cm3": 3e+18, "conduction_bottom_at": "Γ", "distance_to_the_next_conduction_band_eV": 0.92, "hole_mass_mₑ": 0.74, "hole_masses_by_direction_mₑ": {"at 4° from a": 0.34, "along b": 1.7, "at 4° from the normal to the ab plane": 1.9}, "hole_density_of_states_mass_mₑ": 0.91, "effective_density_of_valence_states_at_300_K_per_cm3": 2.2e+19, "valence_top_at": "Γ", "distance_to_the_next_valence_band_eV": 0.37}, "ground_state": {"method": "r²SCAN+rVV10", "program": "dft", "energy_above_hull_meV_per_atom": 39, "magnetic_order": "none"}, "run_times": {"this_property": ["r²SCAN+rVV10 single point with band energies, 6 runs (8 atoms, 48 k-points): from 5 s (bands at 58 k-points) to 24 s (bands at 320 k-points) on 16 vCPUs, summing to 72 s.", "BoltzTraP2, band interpolation and Boltzmann transport (8 atoms, 4 bands, 672 irreducible k-points): 28 s on 4 vCPUs (AMD EPYC).", "Together these used 21 vCPU-minutes."]}}